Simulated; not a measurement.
{"formula": "Nb2Ru5CuB2", "space_group": "P4/mbm", "property": "Bader charges", "method": {"name": "r²SCAN, with Bader's analysis of the density", "program": "our DFT code", "known_error": "In our tests on over 100 crystals, our DFT code's and VASP's mean charges of an element differed by 0.01 e in the median, and by about 0.3 e at most, in perchlorates, where our DFT code's match a calculation with all the electrons."}, "notes": ["A Bader charge is not an oxidation state: in a salt it's usually smaller, and in an alloy it also counts how the atoms share the space.", "Our own script averages the atoms' charges, and gives any maximum of the density on a bond between two like atoms of a non-metal or metalloid to those atoms.", "Electrons between the atoms, as in an electride, count as an atom's unless the density has a maximum there."], "values": {"mean_charges_e": {"Nb": 1.4, "Ru": -0.44, "Cu": -0.03, "B": -0.28}, "mean_basin_volumes_Å3": {"Nb": 12.6, "Ru": 15.2, "Cu": 11.1, "B": 7.1}}, "structure": {"cell": {"a": 9.176, "c": 2.999}, "sites": [["Nb", "4g", 0.1765, 0.6765, 0], ["Ru", "2c", 0, 0.5, 0.5], ["Ru", "8j", 0.0736, 0.2134, 0.5], ["Cu", "2a", 0, 0, 0], ["B", "4g", 0.3742, 0.8742, 0]], "relaxed_in": "r²SCAN", "starting_structure": "a calculated one from the Alexandria database"}, "ground_state": {"method": "r²SCAN", "program": "our DFT code", "energy_above_hull_meV_per_atom": 26, "magnetic_order": "none"}, "run_times": {"this_property": ["Our DFT code, r²SCAN single point with Bader charges (20 atoms, 352 k-points): 26 s on 16 vCPUs (Intel Xeon)."]}}